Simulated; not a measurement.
{"formula": "RbIO4", "space_group": "I4_1/a", "property": "spin–orbit splittings at the band edges", "method": {"name": "r²SCAN with spin–orbit coupling", "program": "dft", "known_error": "In our tests on 11 semiconductors with no atom heavier than tellurium, r²SCAN's split-off energies were typically 5% under the measured ones (in Carrier and Wei, arXiv:cond-mat/0403409), while its gaps are usually too narrow, and its spin splittings have had only one test against measurement (Sakano et al., arXiv:1205.3005)."}, "notes": ["The bands, and so the gap, were made self-consistent with spin–orbit coupling, with no atom moved.", "The crystal has an inversion, which with time reversal keeps every level twofold, so no band's spins are split.", "Coordinates of k are in the reciprocal axes of the conventional cell.", "The remaining notes are on the crystal's structure and ground state.", "The gap in r²SCAN is typically 20 to 30% too narrow, by our tests."], "values": {"r²SCAN_gap_without_the_coupling_eV": 3.26, "r²SCAN_gap_with_the_coupling_eV": 3.27, "valence_top_at": "near k = (0.17, 0.19, 0)", "conduction_bottom_at": "Γ", "valence_spin_splitting_meV": 0, "valence_spin_splitting_coefficient_α_eV_Å": 0, "conduction_spin_splitting_meV": 0, "conduction_spin_splitting_coefficient_α_eV_Å": 0}, "structure": {"origin_choice": 2, "cell": {"a": 5.954, "c": 12.894}, "sites": [["Rb", "4a", 0, 0.25, 0.125], ["I", "4b", 0, 0.25, 0.625], ["O", "16f", 0.1263, 0.0386, 0.7027]], "relaxed_in": "r²SCAN", "starting_structure": "a measured one from the Crystallography Open Database"}, "ground_state": {"method": "r²SCAN", "program": "dft", "energy_above_hull_meV_per_atom": 93, "magnetic_order": "none"}, "notes_on_the_results": {"notes": ["Without the coupling, neither edge is a threefold level that lies clear of the other bands, so no split-off energy is given."]}, "run_times": {"this_property": ["r²SCAN+SOC single point with band energies (12 atoms, 36 k-points, with a search for the band edges over many further k-points): 8 s on 16 vCPUs (AMD EPYC)."]}}